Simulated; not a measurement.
{"formula": "Rb3ReF8", "space_group": "P6_3mc", "property": "band gap", "method": {"name": "HSE06, without phonons or spin–orbit coupling", "program": "dft", "known_error": "In our one test on a magnet of a 4d or 5d metal HSE06's gap was about 2 eV wider than the measured one, and in 44 magnetic insulators of 3d metals it missed by 0.7 eV on average."}, "notes": ["The least direct gap is taken within one spin.", "Excitations within a partly filled d shell can absorb light far below this gap.", "Spin–orbit coupling, which is left out, may change this gap.", "The remaining notes are on the crystal's structure and ground state.", "The magnetic orders were compared without spin–orbit coupling, which is strong on Re, and can change which is lowest.", "r²SCAN can choose the wrong magnetic order, or give one to a crystal that really has none."], "caution": "The crystal's structure or ground state is in some doubt; see the notes after the results.", "values": {"band_gap_eV": 3.71, "gap_type": "between opposite spins", "valence_top_at": "K", "conduction_bottom_at": "A", "least_direct_gap_eV": 4.13, "least_direct_gap_at": "L", "band_gap_with_spin_orbit_eV": null}, "structure": {"cell": {"a": 8.535, "c": 6.55}, "sites": [["Rb", "6c", 0.1559, 0.8441, 0], ["Re", "2b", "1/3", "2/3", 0.4924], ["F", "2a", 0, 0, 0.2551], ["F", "2b", "1/3", "2/3", 0.7895], ["F", "6c", 0.2059, 0.7941, 0.5758], ["F", "6c", 0.4345, 0.5655, 0.3045]], "relaxed_in": "r²SCAN", "starting_structure": "a guess, made by putting other elements into another crystal's structure, and relaxing or resizing it with learned potentials"}, "ground_state": {"method": "r²SCAN", "program": "dft", "energy_above_hull_meV_per_atom": 0, "band_gap_eV": 2.27, "band_gap_with_spin_orbit_eV": 2.03, "magnetic_order": "ferromagnetic", "kind_of_order_is_decided_in_this_method": false}, "notes_on_the_results": {"notes": ["The valence top is in the majority spin, and the conduction bottom in the other.", "HSE06 with spin–orbit coupling isn't set up here for magnets. The change that the coupling makes in r²SCAN would leave a gap of 3.47 eV, but what it does to this partly filled shell there needn't hold in HSE06.", "The remaining notes are on the crystal's structure and ground state.", "Learned potentials relaxed some other structures of this formula and put them higher, and DFT didn't calculate them, so one may still be lower.", "The magnetic order is undecided, since the lowest states are too close to rank with confidence."]}, "run_times": {"this_property": ["HSE06 single point with band energies (24 atoms, 36 k-points, bands at 2 k-points, spin-polarised): 3.4 min on 16 vCPUs (Intel Xeon)."]}}